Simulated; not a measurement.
{"property": "capture of carriers at a defect's level", "host": "α-quartz SiO₂", "formula": "SiO2", "space_group": "P3_221", "defect": "Hf on a site of Si next to N on a site of O", "symbol": "Hf_Si–N_O", "level": "(0/-1)", "series": ["Capture at the levels of Hf_Si–N_O in α-quartz SiO₂", "Capture at the (0/-1) level of Hf_Si in α-quartz SiO₂, alone and with a neighbouring defect", "Capture at the (0/-1) level of N_O in α-quartz SiO₂, alone and with a neighbouring defect"], "method": "Every value is calculated by DFT, and not measured, in our plane-wave PAW DFT code. Each is under its method's name: the screened hybrid HSE06; DD-r²SCAN, which is r²SCAN with a share of 1/ε∞ = 0.417 of unscreened exact exchange; the middle-range hybrid HISS; or plain r²SCAN, whose gap is too narrow. The cell has 144 sites, on r²SCAN's lattice, with one mean-value k-point and smooth cutoffs centred on 510 eV (HSE06 and HISS) and 540 eV (DD-r²SCAN and r²SCAN). Each charge's start came from a search of many sites, shapes and spins in r²SCAN and HSE06, on an earlier build. HSE06 relaxed those starts. To find two states that a downhill path joins, one charge's structure is then given the other charge and relaxed. Each method relaxed both states at those spins, and followed each along the line through the minima, with closed shells kept unpolarised. Lower electronic states were searched for at both minima's structures, and not at the other points. The points take a looser SCF tolerance than the default, which moved a test's energy by under 0.2 meV. Where the carrier leaves its orbital on the defect, the difference of the two curves is extended as a straight line. Levels have Kumagai and Oba's correction (Phys. Rev. B 89, 195205), and count from that method's own band edges. The ions beyond the cell are added, as a second vibration that a point charge displaces, to the relaxation energies, Huang–Rhys factors, light, barriers and cross-sections. Cross-sections follow Alkauskas, Yan and Van de Walle (Phys. Rev. B 90, 075202), on each method's anharmonic curves. All take HSE06's electron–phonon coupling with the bands within 26 meV of the edge, uncorrected for the cell's charge, and a point charge's Sommerfeld factor at HSE06's harmonic mean mass. That analysis is by our own code. There is no spin–orbit coupling, dispersion term, vibrational entropy or narrowing of the gap by vibrations.", "lab_check": {"result": "This kind missed most of the marks that were set before it was compared with measurements. Only its levels passed. The figures are HSE06's, mostly for Si, Ge and GaN, and no gate oxide or silicon nitride was checked.", "levels": "Passed in HSE06 and DD-r²SCAN, and missed in the other two. 55 of 57 were found, and missed by 0.13 eV on average (10% of the gap), and by up to 0.67. DD-r²SCAN's missed by 0.13, HISS's by 0.18 and r²SCAN's by 0.28. Differences within a host missed by 0.14 eV, which is 90% of their mean size, though those over 0.2 eV had the right sign in 93% of pairs. The only three in oxides (Ga₂O₃ and ZnO) were all about 0.4 eV too shallow (34 to 71% of their depth). HSE06's gaps of GaN and AlN are 8% too narrow, and the other hybrids' 5 to 16% too wide. Oxides' gaps may be further off.", "relaxation_energies": "Missed. 20 were too large by 0.17 eV on average (53% of the measured mean), as an offset and not a factor, and the other hybrids' were larger still. In GaN about 0.07 eV of that comes from how the measured ones are defined. Changes within a host were good to 28%, and those over 0.1 eV had the right sign in 96% of pairs. Ten phonon energies were 37% too low, largely as they leave out the ions beyond the cell.", "light": "Missed. All 16 energies were too low, by 0.45 eV on average (17%; DD-r²SCAN's missed by 12% and HISS's by 11%) and by up to 1.3 in ZnO, though changes over 0.2 eV within a host all had the right sign. Ten widths in GaN were within 11% on average, but their order was unreliable.", "cross_sections": "Missed badly. 30 of 44 got a value. The 16 that release under three times their relaxation energy were off by a median factor of 10, and by up to 10⁵. The other 14 were off by a median factor of about 6,000, and by up to 10¹⁰ or more, nearly all too low, as were all 7 at attractive centres.", "barriers": "Missed. The cross-sections' own had a value for only 11, which missed by 0.02 eV on average, or as much as their size. Of the 16 classical barriers on the curves, 8 were under 0.1 eV, and the rest were 0.12 to 2.3 eV. So a high barrier or a small cross-section here doesn't show that the real capture is slow."}, "known_error": "A random sample, of 69 levels of 25 defects, was repeated in HSE06 in a cell about twice as large, at one k-point. In gaps over 2 eV the levels moved by 0.3% of the gap on average, the relaxation energies by 1.5% of their mean and the barriers by 5% of theirs. In narrower gaps those were 1.3%, 7% and 27%, the last mostly in a few cases. Cross-sections typically moved under twofold, but at worst by over 10⁵ (in Ge). By the later, fuller set of those repeats, about one in nine distances between the minima, and one in seven Huang–Rhys factors, moved by 10% or more. Searching 26 crossings in all coordinates changed their barriers by about 20% of their mean, and lowered 5 by over 0.1 eV. In a small cell, VASP's HSE06 repeated 172 sums of the two relaxation energies to 0.3% of their mean in the wider gaps, and to 0.5% in the narrower. In one more it ended in another electronic state, and was 55% higher. A barrier that rests on an extended curve is rough. Searching 61 defects again, with three times the random moves, found a lower state at 7 of their 183 stable charges (4%).", "definitions": "Q is the mass-weighted distance along the straight line from the higher charge's minimum (x = 0) to the lower's (x = 1). A charge's relaxation energy is its energy at the other's structure above its own minimum. Its phonon energy is from the cell's curvature along Q about that minimum, and its Huang–Rhys factor counts the phonons in its relaxation. A barrier on the curves is the least classical energy at which the two states meet, with the carrier at its band's edge. Tunnelling or a crossing off the line can make a real activation energy far lower, and a repulsive centre's field adds to it. Marcus's is (released − λ)²/4λ, for the mean relaxation energy λ, where the two are within twofold. A capture is inverted if it releases more than the final charge's relaxation energy. Light's energies are vertical ones, between the level and that band's edge. They're given where they lie in the gap and both charges keep the carrier on the defect, and don't show that it glows. A width is at half height, for a Gaussian. It takes one vibration along the line for all those in the cell, and so is narrower than they would give wherever soft and stiff ones both take part. A cross-section is for direct capture by many phonons alone, into one final structure, and is the coefficient over √(3kT/m), with the density-of-states mass. It leaves out capture through excited or hydrogen-like states, other vibrations, Auger capture and light, so a real one can be far larger. The carrier is taken to be in its band, though many oxides trap holes by themselves. A host's atom between the sites, with an empty site beside it, has sometimes just swung aside by about 1 Å, with its bonds whole. A small v is a vacancy.", "notes_with_values_in_HSE06_unless_they_name_another_method": ["Some of these results are doubtful; see the notes after them."], "band_gap_eV": {"HSE06": 7.82, "DD-r²SCAN": 10.58, "HISS": 8.97, "r²SCAN": 6.61}, "level_above_valence_band_eV": {"HSE06": 3.72, "DD-r²SCAN": 5.6, "HISS": 4.51, "r²SCAN": 2.85}, "distance_between_the_minima_u½Å": {"HSE06": 2.25, "DD-r²SCAN": 2.29, "HISS": 2.3, "r²SCAN": 2.25}, "longest_move_of_an_atom_Å": {"HSE06": 0.13, "DD-r²SCAN": 0.13, "HISS": 0.13, "r²SCAN": 0.13}, "part_of_each_relaxation_energy_from_ions_beyond_the_cell_eV": 0.33, "states": [{"charge": 0, "net_spin_μB": 1, "structure_in_HSE06": "One Hf lies on a 4-fold site of Si, with 3 O at 1.92 Å and 1 N at 2.02 Å. One N lies on a 2-fold site of O, with 1 Si at 1.69 Å and 1 Hf at 2.02 Å. Those two atoms are 2.02 Å apart.", "relaxation_energy_eV": {"HSE06": 1.19, "DD-r²SCAN": 1.27, "HISS": 1.26, "r²SCAN": 1.13}, "phonon_energy_meV": {"HSE06": 36, "DD-r²SCAN": 37, "HISS": 37, "r²SCAN": 35}, "Huang_Rhys_factor": {"HSE06": 26.0, "DD-r²SCAN": 28.0, "HISS": 28.0, "r²SCAN": 25.0}}, {"charge": -1, "net_spin_μB": 0, "structure_in_HSE06": "One Hf lies on a 4-fold site of Si, with 1 N at 1.89 Å and 3 O at 1.96 to 1.97 Å. One N lies on a 2-fold site of O, with 1 Si at 1.62 Å and 1 Hf at 1.89 Å. Those two atoms are 1.89 Å apart.", "relaxation_energy_eV": {"HSE06": 1.22, "DD-r²SCAN": 1.29, "HISS": 1.27, "r²SCAN": 1.17}, "phonon_energy_meV": {"HSE06": 40, "DD-r²SCAN": 41, "HISS": 40, "r²SCAN": 39}, "Huang_Rhys_factor": {"HSE06": 25.0, "DD-r²SCAN": 26.0, "HISS": 26.0, "r²SCAN": 24.0}}], "electron_capture": {"reaction": "Hf_Si–N_O(0) + e⁻ → Hf_Si–N_O(-1)", "centre": "neutral", "energy_released_eV": {"HSE06": 4.1, "DD-r²SCAN": 4.98, "HISS": 4.46, "r²SCAN": 3.75}, "barrier_on_the_curves_eV": {"DD-r²SCAN": "over 2.5"}, "Marcus's_barrier_eV": {"HSE06": 1.74, "DD-r²SCAN": "over 2.5", "HISS": 2.01, "r²SCAN": 1.48}, "emitted_light_eV": {"HSE06": 2.89, "DD-r²SCAN": 3.69, "HISS": 3.19, "r²SCAN": 2.58}, "its_width_at_0_K_eV": {"HSE06": 0.64, "DD-r²SCAN": 0.65, "HISS": 0.65, "r²SCAN": 0.63}, "absorbed_light_that_frees_the_carrier_eV": {"HSE06": 5.3, "DD-r²SCAN": 6.25, "HISS": 5.72, "r²SCAN": 4.88}, "doubts_on_the_cross_section": "In HSE06 the capture releases over three times its relaxation energy, where one vibration gives far too little, and other routes usually take over.", "direct_multiphonon_cross_section_at_300_K_cm²": {"HSE06": "under 1e-24", "DD-r²SCAN": "under 1e-24", "HISS": "under 1e-24", "r²SCAN": "under 1e-24"}, "in_HSE06": {"coupling_eV_per_u½Å": 0.013, "coupling_taken_at": "Hf_Si–N_O(-1)", "Sommerfeld_factor_at_300_K": 1.0}}, "hole_capture": {"reaction": "Hf_Si–N_O(-1) + h⁺ → Hf_Si–N_O(0)", "centre": "attractive", "energy_released_eV": {"HSE06": 3.72, "DD-r²SCAN": 5.6, "HISS": 4.51, "r²SCAN": 2.85}, "barrier_rests_on_an_extended_curve_in": "HSE06, DD-r²SCAN, HISS and r²SCAN", "barrier_on_the_curves_eV": {"DD-r²SCAN": "over 2.5"}, "Marcus's_barrier_eV": {"HSE06": 1.31, "DD-r²SCAN": "over 2.5", "HISS": 2.08, "r²SCAN": 0.63}, "emitted_light_eV": {"HSE06": 2.53, "DD-r²SCAN": 4.33, "HISS": 3.25, "r²SCAN": 1.73}, "its_width_at_0_K_eV": {"HSE06": 0.64, "DD-r²SCAN": 0.66, "HISS": 0.66, "r²SCAN": 0.62}, "absorbed_light_that_frees_the_carrier_eV": {"HSE06": 4.94, "DD-r²SCAN": 6.89, "HISS": 5.79, "r²SCAN": 4.02}, "doubts_on_the_cross_section": "In HSE06 the capture releases over three times its relaxation energy, where one vibration gives far too little, and other routes usually take over. An attractive centre often captures much faster through its hydrogen-like states.", "direct_multiphonon_cross_section_at_300_K_cm²": {"HSE06": 8.3e-24, "DD-r²SCAN": "under 1e-24", "HISS": "under 1e-24", "r²SCAN": 1.5e-19}, "in_HSE06": {"coupling_eV_per_u½Å": 0.0043, "coupling_taken_at": "Hf_Si–N_O(0)", "Sommerfeld_factor_at_300_K": 63.0, "coefficient_at_300_K_cm³_per_s": 4.7e-17, "cross_section_cm²": {"150 K": 3e-24, "450 K": 4.6e-23}, "its_activation_energy_near_300_K_eV": 0.08}}, "agreement_between_methods": {"the_level_lies": {"in the gap's lower half": "HSE06 and r²SCAN", "in the gap's upper half": "DD-r²SCAN and HISS"}, "the_lower_barrier_on_the_curves_is": {"the hole's": "HSE06 and r²SCAN", "neither, within 0.05 eV or both too high": "DD-r²SCAN", "the electron's": "HISS"}, "the_electron's_capture_is": {"inverted": "HSE06, DD-r²SCAN, HISS and r²SCAN"}, "the_hole's_capture_is": {"inverted": "HSE06, DD-r²SCAN, HISS and r²SCAN"}, "range_of_λ_among_the_hybrids_as_percent_of_its_mean": 6}, "atoms_in_HSE06": {"orbital_that_takes_the_carrier": "By Löwdin's projections at x = 0.5 and one k-point, which can make like atoms differ, it has 73% on N1 (mostly p) and 11% on Hf1 (mostly d), and 0% on the half of the atoms that is furthest from the defect.", "bonds_and_near_distances_that_change_most_Å_from_0_to_-1": ["Hf1–N1 2.018 → 1.887", "Si1–N1 1.691 → 1.619", "O2–Hf1 1.918 → 1.969", "O3–Hf1 1.923 → 1.963", "O1–Hf1 1.915 → 1.955", "Si1–O4 1.617 → 1.656"], "columns": "atom | place at x = 0, in Å from the defect's middle | move to x = 1, in Å | moments at x = 0 and 1, in μB | Bader charges likewise", "nearest_atoms": ["Hf1 | 0.05 0.70 0.73 | -0.02 -0.08 -0.07 | 0.06 0.00 | 2.67 2.59", "Si1 | 1.01 -1.93 -1.21 | -0.07 0.12 0.02 | 0.07 0.00 | 3.31 3.29", "O4 | 1.95 -1.27 -2.35 | 0.06 -0.08 -0.03 | 0.04 0.00 | -1.66 -1.68"]}, "curves_in_HSE06": {"columns": "x | Q in u½Å | the cell's energy in eV above its own minimum, of Hf_Si–N_O(0) | of Hf_Si–N_O(-1). Brackets mark a point that the curve leaves out, as one charge's electrons are changing their state there or before it, and a dash one that wasn't obtained.", "points": ["-1.93 | -4.34 | 2.586 | 6.390", "-1.39 | -3.12 | 1.386 | 4.449", "-0.88 | -1.99 | 0.586 | 2.904", "-0.41 | -0.93 | 0.132 | 1.700", "0.00 | 0.00 | 0.000 | 0.884", "0.25 | 0.56 | 0.051 | 0.508", "0.50 | 1.13 | 0.208 | 0.231", "0.75 | 1.69 | 0.476 | 0.059", "1.00 | 2.25 | 0.861 | 0.000", "1.39 | 3.12 | 1.695 | 0.149", "1.77 | 3.99 | 2.813 | 0.610", "2.16 | 4.86 | (4.170) | 1.410", "2.56 | 5.75 | – | 2.609"]}, "host_crystal": {"primitive_cell_Å": ["4.9192 0.0000 0.0000", "-2.4596 4.2602 0.0000", "0.0000 0.0000 5.4160"], "supercell_matrix": [[-2, 1, 0], [-2, -3, 0], [2, 1, 2]], "nearest_image_Å": 13, "means_over_directions_in_r²SCAN": {"optical_permittivity": 2.4, "static_permittivity": 4.5, "mean_longitudinal_optical_phonon_meV": 124}, "masses_of_one_band_and_valley_in_HSE06": {"electron": {"density_of_states": 0.49, "harmonic_mean": 0.49}, "hole": {"density_of_states": 4.2, "harmonic_mean": 3.0}}}, "notes_on_the_results": {"notes_with_values_in_HSE06_unless_they_name_another_method": ["In the search for starts this pair at 0 and -1 lay above its separated parts at every Fermi level, so there it isn't bound, and would last only while they can't move.", "A level that involves a strongly relaxed state can depend on the cell. "]}, "run_times": ["HSE06 relaxation and search for lower electronic states in our DFT code, 3 runs (144 atoms): 18 to 29 s each on one H100.", "HSE06 in our DFT code: both charges' relaxations, the points of both curves, and the searches for lower electronic states (144 atoms): 149 s on one H100.", "HSE06 relaxation of the perfect supercell, and band edges in the primitive cell, in our DFT code (144 atoms): 15 s on one H200.", "HSE06 electron–phonon couplings with the band edges in our DFT code (144 atoms): 113 s on one H100.", "DD-r²SCAN in our DFT code: both charges' relaxations, the points of both curves, and the searches for lower electronic states (144 atoms): 275 s on one H100.", "DD-r²SCAN relaxation of the perfect supercell, and band edges in the primitive cell, in our DFT code (144 atoms): 14 s on one H200.", "HISS in our DFT code: both charges' relaxations, the points of both curves, and the searches for lower electronic states (144 atoms): 227 s on one H100.", "HISS relaxation of the perfect supercell, and band edges in the primitive cell, in our DFT code (144 atoms): 24 s on one H200.", "r²SCAN in our DFT code: both charges' relaxations, the points of both curves, and the searches for lower electronic states (144 atoms): 623 s on 32 vCPUs (AMD EPYC 9755).", "r²SCAN relaxation of the perfect supercell, and band edges in the primitive cell, in our DFT code (144 atoms): 10 s on 32 vCPUs (AMD EPYC)."]}